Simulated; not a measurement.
{"title": "Ru dissolved in IrO₂", "series": ["Guests in IrO₂, between the sites", "Guests in IrO₂, on the Ir site", "Guests in IrO₂, on the O site", "Ru in conducting borides, oxides and phosphides, between the sites", "Ru in conducting borides, oxides and phosphides, on a metal's site", "Ru in conducting borides, oxides and phosphides, on a non-metal's site"], "method": "Plane-wave PAW DFT in our DFT code, in a neutral periodic cell of the ideal crystal, of fixed size, at 0 K, with no zero-point energy or spin–orbit coupling. The learned potential PET-MAD-S 1.6 proposed starting structures, and gives none of the values. r²SCAN relaxed them with quicker settings: a 2×2×2 k-mesh, a smearing of 0.2 eV, coarser grids, larger cores for a host's late metals, and plane waves that fade out around 390 eV. r²SCAN's energies are single points at those structures, on a 5×5×5 mesh (interpolated from a coarser one) with that cutoff at 570 eV and a search for lower electronic and magnetic states, and are extrapolated from a smearing of 0.1 eV to none. PBEsol, RPBE and optB86b-vdW gave single points on the coarse mesh, with spin only where r²SCAN has moments and with those structures stretched to each one's own lattice, and take r²SCAN's correction for the mesh.", "definitions": "A solution energy is that of putting one guest atom in the crystal, and is positive where that costs energy. The guest comes from hexagonal close-packed Ru. A removed host atom goes to a reservoir at either of two limits. Each is where the host meets that pure element (face-centred cubic Ir; O₂ gas) or, if that comes first, where the other element's vacancies cost nothing. Each method has its own limits, which are named as in r²SCAN. These are outer bounds, which ignore antisites, the host's other compounds and any that the guest would form. A relaxation volume is by how much the defect would swell the crystal at a fixed shape (which the bulk modulus also assumes), from the cell's pressure. The strain energy is roughly what that swelling would take off the solution energy, and hasn't been taken off. A route's highest saddle includes the making of any vacancy, and so is its activation energy in equilibrium, along its easiest direction. Routes and sites that aren't listed aren't compared, and may be lower.", "known_errors": "These solution energies haven't been checked against measurements. Interstitials' barriers in compounds haven't been checked against measurements. In compounds, activation energies were on average 51% off the measured ones, and 9 of 10 were too high. That misses our mark for the values. In tests, a final mesh 1.6 times as dense moved 9 solution energies by 0.03 eV on average (0.9% of their size, and 0.06 eV at most). Cells of twice the size moved 15 solution energies by 0.05 eV on average (1.4% of their size, and 0.19 eV at most). VASP in our DFT code's place moved 9 solution energies by 0.01 eV on average (0.3% of their size, and 0.03 eV at most).", "doubts": ["Some of these results are doubtful; see the notes after them."], "host": {"name": "IrO₂", "structure": "rutile", "space_group": "P4_2/mnm (136)", "r²SCAN lattice constants, Å": [4.488, 4.488, 3.161], "r²SCAN bulk modulus, GPa": 305, "supercell": "144 sites, at least 12.69 Å from their images", "formation energy, eV per atom": {"r²SCAN": -0.95, "PBEsol": -0.88, "RPBE": -0.61, "optB86b-vdW": -0.95}, "r²SCAN mean Bader charges, e": {"Ir": 1.86, "O": -0.93}, "r²SCAN chemical potentials, in eV from the pure elements'": {"Ir-rich": {"Ir": 0.0, "O": -1.43}, "O-rich": {"Ir": -2.86, "O": 0.0}}}, "sites": {"on the Ir site": {"solution energy, eV": {"against pure Ir": {"r²SCAN": -0.83, "PBEsol": -0.8, "RPBE": -0.82, "optB86b-vdW": -0.83}, "Ir-rich": {"r²SCAN": -0.83, "PBEsol": -0.8, "RPBE": -0.82, "optB86b-vdW": -0.83}, "O-rich": {"r²SCAN": -3.68, "PBEsol": -3.45, "RPBE": -2.65, "optB86b-vdW": -3.67}}, "agreement": "r²SCAN, PBEsol, RPBE and optB86b-vdW put its value against pure Ir from -0.83 to -0.80 eV, a spread of 4% of r²SCAN's value.", "in r²SCAN": {"guest's nearest atoms' distances, Å": {"O": [1.95, 1.95, 1.99, 1.99, 1.99, 1.99]}, "guest's Bader charge, e": 1.82, "guest's Bader volume, Å³": 10.9, "guest's moment, μB": 0.5, "relaxation volume, Å³": -0.6, "those distances in the perfect crystal, Å": {"O": [1.96, 1.96, 1.99, 1.99, 1.99, 1.99]}, "guest's distance from the site, Å": 0.0, "largest move of a host atom, Å": 0.01, "strain energy of the fixed cell, eV": 0.0, "atoms around the guest (x y z from it, Å)": "O -1.38 -1.38 0.00; O 1.38 1.38 0.00; O -0.86 0.86 -1.57; O 0.86 -0.86 1.57; O -0.86 0.86 1.57; O 0.86 -0.86 -1.57; Ir 0.00 0.00 -3.15; Ir 0.00 0.00 3.15; O 1.38 -3.10 0.00; O -1.38 3.10 0.00; O 3.10 -1.38 0.00; O -3.10 1.38 0.00"}}, "on the O site": {"solution energy, eV": {"against pure O": {"r²SCAN": 6.49, "PBEsol": 6.8, "RPBE": 5.85, "optB86b-vdW": 6.64}, "Ir-rich": {"r²SCAN": 5.07, "PBEsol": 5.47, "RPBE": 4.93, "optB86b-vdW": 5.22}, "O-rich": {"r²SCAN": 6.49, "PBEsol": 6.8, "RPBE": 5.85, "optB86b-vdW": 6.64}}, "agreement": "r²SCAN, PBEsol, RPBE and optB86b-vdW put its value against pure O from 5.85 to 6.80 eV, a spread of 15% of r²SCAN's value.", "in r²SCAN": {"guest's nearest atoms' distances, Å": {"O": [2.18, 2.46, 2.46, 2.47, 2.47, 2.78], "Ir": [2.22, 2.35, 2.35, 2.73]}, "guest's Bader charge, e": 0.78, "guest's Bader volume, Å³": 13.1, "guest's moment, μB": 1.33, "relaxation volume, Å³": 11.8, "guest's moment in the other methods, μB": {"PBEsol": 0.0, "RPBE": 0.87, "optB86b-vdW": 0.34}, "those distances in the perfect crystal, Å": {"Ir": [1.96, 1.99, 1.99], "O": [2.43]}, "guest's distance from the site, Å": 0.97, "largest move of a host atom, Å": 0.2, "strain energy of the fixed cell, eV": 0.09, "atoms around the guest (x y z from it, Å)": "O -1.88 1.11 0.00; Ir -0.64 -2.13 0.00; Ir 1.69 0.32 1.60; Ir 1.69 0.32 -1.60; O 0.35 1.82 1.61; O 0.35 1.82 -1.61; O -1.49 -1.15 1.60; O -1.49 -1.15 -1.60; Ir -0.57 2.67 0.00; O 2.54 1.13 0.00; Ir -2.85 0.30 1.60; Ir -2.85 0.30 -1.60; O 0.26 -2.86 1.59; O 0.26 -2.86 -1.59; O 0.79 -0.54 3.17; O 0.79 -0.54 -3.17"}}, "added, as an interstitial": {"solution energy, eV": {"r²SCAN": 4.56, "PBEsol": 5.0, "RPBE": 4.76, "optB86b-vdW": 4.79}, "agreement": "r²SCAN, PBEsol, RPBE and optB86b-vdW put it from 4.56 to 5.00 eV, a spread of 10% of r²SCAN's value.", "in r²SCAN": {"form": "The guest lies off the sites, 1.63 Å from the nearest.", "guest's nearest atoms' distances, Å": {"O": [1.99, 1.99, 2.16, 2.16, 2.16, 2.16], "Ir": [2.44, 2.44]}, "guest's Bader charge, e": 1.34, "guest's Bader volume, Å³": 10.5, "guest's moment, μB": 0.0, "relaxation volume, Å³": 13.1, "atoms around the guest (x y z from it, Å)": "O -1.64 -1.12 0.00; O 1.64 1.13 0.00; O 0.80 -1.31 -1.52; O 0.80 -1.31 1.52; O -0.81 1.31 1.52; O -0.81 1.31 -1.52; Ir -0.01 -2.44 0.00; Ir 0.01 2.44 0.00; Ir 2.35 0.05 -1.60; Ir 2.35 0.05 1.60; Ir -2.35 -0.05 -1.60; Ir -2.35 -0.05 1.60; O 3.16 -0.83 0.00; O -3.17 0.83 0.00", "strain energy of the fixed cell, eV": 0.11}}}, "compared": {"Ir-rich": {"lowest of these sites": {"r²SCAN": "Ir site", "PBEsol": "Ir site", "RPBE": "Ir site", "optB86b-vdW": "Ir site"}, "each route's highest saddle over the guest on its lowest site, eV": {"as an interstitial": {"r²SCAN": 5.52, "PBEsol": 5.85, "RPBE": 5.66, "optB86b-vdW": 5.68}, "by Ir vacancies": {"r²SCAN": 8.6, "PBEsol": 7.46, "RPBE": 6.09, "optB86b-vdW": 7.42}}, "lowest of these routes": {"r²SCAN": "as an interstitial", "PBEsol": "as an interstitial", "RPBE": "as an interstitial", "optB86b-vdW": "as an interstitial"}}, "O-rich": {"lowest of these sites": {"r²SCAN": "Ir site", "PBEsol": "Ir site", "RPBE": "Ir site", "optB86b-vdW": "Ir site"}, "each route's highest saddle over the guest on its lowest site, eV": {"as an interstitial": {"r²SCAN": 8.38, "PBEsol": 8.5, "RPBE": 7.49, "optB86b-vdW": 8.52}, "by Ir vacancies": {"r²SCAN": 5.74, "PBEsol": 4.81, "RPBE": 4.27, "optB86b-vdW": 4.58}}, "lowest of these routes": {"r²SCAN": "by Ir vacancies", "PBEsol": "by Ir vacancies", "RPBE": "by Ir vacancies", "optB86b-vdW": "by Ir vacancies"}}}, "notes_on_the_results": {"doubts": ["The route by Ir vacancies has doubts, which its own record lists."]}, "run_times": ["r²SCAN relaxation of the perfect supercell, in our DFT code (144 atoms): 59 s on 16 vCPUs (AMD EPYC).", "r²SCAN single points at the full cutoff, on the fine mesh with a search for lower electronic states, and on the coarse mesh, in our DFT code, 7 runs (144 to 145 atoms): 539 to 3,884 s each on 32 vCPUs (AMD EPYC, AMD EPYC 9755, Intel Xeon).", "single points in PBEsol, RPBE, optB86b-vdW, in our DFT code, 3 runs (144 atoms): 159 to 3,454 s each on 8 vCPUs (AMD EPYC).", "relaxations of a reference crystal or molecule in each functional, in our DFT code, 8 runs (1 to 6 atoms): 8 to 46 s each on 8 vCPUs (AMD EPYC).", "a search for single sites' forms with the learned potential PET-MAD-S 1.6, which only proposes structures, 2 runs (144 atoms): 102 to 212 s each on 4 vCPUs (AMD EPYC, Intel Xeon).", "r²SCAN relaxations of one site, in our DFT code, 2 runs (144 atoms): 336 to 361 s each on 8 vCPUs (AMD EPYC).", "a search for forms and paths with the learned potential PET-MAD-S 1.6, which only proposes structures (145 atoms): 4,063 s on 8 vCPUs (AMD EPYC).", "a stretch of the search for the lowest path, which is many r²SCAN relaxations and elastic bands, in our DFT code, 7 runs (145 atoms): 2,129 to 8,180 s each on 16 vCPUs (AMD EPYC, Intel Xeon 6975P-C).", "single points in PBEsol, RPBE, optB86b-vdW, in our DFT code (145 atoms): 7,725 s on 16 vCPUs (Intel Xeon).", "single points in HSE06, in our DFT code (145 atoms): 369 s on one H100."]}